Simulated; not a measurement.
{"formula": "C24H24N2O12", "space_group": "P-1", "property": "spin–orbit splittings at the band edges", "method": {"name": "r²SCAN with spin–orbit coupling", "program": "dft", "known_error": "In our tests on 11 semiconductors with no atom heavier than tellurium, r²SCAN's split-off energies were typically 5% under the measured ones (in Carrier and Wei, arXiv:cond-mat/0403409), while its gaps are usually too narrow, and its spin splittings have had only one test against measurement (Sakano et al., arXiv:1205.3005)."}, "notes": ["The bands, and so the gap, were made self-consistent with spin–orbit coupling, with no atom moved.", "The crystal has an inversion, which with time reversal keeps every level twofold, so no band's spins are split.", "Coordinates of k are in the reciprocal axes of the conventional cell."], "caution": "The crystal's structure or ground state is in some doubt; see the notes after the results.", "structure": {"cell": {"a": 7.356, "b": 8.595, "c": 8.789, "alpha": 81.16, "beta": 73.56, "gamma": 80.25}, "sites": [["C", "2i", -0.001, 0.2424, 0.164], ["C", "2i", 0.0478, 0.2065, 0.0079], ["C", "2i", 0.0797, 0.3619, 0.2032], ["C", "2i", 0.1811, 0.2871, 0.8897], ["C", "2i", 0.2128, 0.4432, 0.0843], ["C", "2i", 0.236, 0.2447, 0.7239], ["C", "2i", 0.263, 0.4057, 0.9283], ["C", "2i", 0.26, 0.9617, 0.3478], ["C", "2i", 0.3297, 0.9269, 0.1927], ["C", "2i", 0.4448, 0.1693, 0.2958], ["C", "2i", 0.4621, 0.0169, 0.0836], ["C", "2i", 0.4814, 0.8593, 0.8613], ["H", "2i", -0.0186, 0.1173, 0.9768], ["H", "2i", 0.0776, 0.6347, 0.5769], ["H", "2i", 0.1368, 0.9381, 0.737], ["H", "2i", 0.1588, 0.8957, 0.4372], ["H", "2i", 0.2638, 0.5579, 0.239], ["H", "2i", 0.2571, 0.1087, 0.5168], ["H", "2i", 0.2788, 0.8296, 0.1595], ["H", "2i", 0.3107, 0.4857, 0.4866], ["H", "2i", 0.3669, 0.4686, 0.8381], ["H", "2i", 0.4196, 0.63, 0.4042], ["H", "2i", 0.3834, 0.7818, 0.9386], ["H", "2i", 0.4824, 0.2623, 0.3465], ["O", "2i", 0.0412, 0.4008, 0.3527], ["O", "2i", 0.127, 0.8317, 0.7135], ["O", "2i", 0.1584, 0.1347, 0.6943], ["O", "2i", 0.2933, 0.5567, 0.1222], ["O", "2i", 0.2967, 0.5896, 0.4237], ["O", "2i", 0.358, 0.3155, 0.6163], ["N", "2i", 0.3186, 0.0808, 0.3959]], "relaxed_in": "r²SCAN+rVV10", "starting_structure": "a measured one from the Crystallography Open Database"}, "values": {"r²SCAN_gap_without_the_coupling_eV": 1.42, "r²SCAN_gap_with_the_coupling_eV": 1.43, "valence_top_at": "near k = (0.62, 0.33, 0.42)", "conduction_bottom_at": "near k = (0.21, 0.25, 0.5)", "valence_spin_splitting_meV": 0, "valence_spin_splitting_coefficient_α_eV_Å": 0, "conduction_spin_splitting_meV": 0, "conduction_spin_splitting_coefficient_α_eV_Å": 0}, "ground_state": {"method": "r²SCAN+rVV10", "program": "dft", "energy_above_hull_meV_per_atom": 185, "magnetic_order": "none"}, "notes_on_the_results": {"notes": ["Without the coupling, neither edge is a threefold level that lies clear of the other bands, so no split-off energy is given.", "The remaining notes are on the crystal's structure and ground state.", "Its volume ends 7% smaller than in the measured structure from which it began. The calculation leaves out thermal and zero-point expansion.", "In our tests on crystals of molecules, so narrow a gap in r²SCAN+rVV10 was typically 25 to 40% narrower than HSE06's, which may itself be too narrow."]}, "run_times": {"this_property": ["r²SCAN single point, 2 runs (62 atoms): 10 s (3×3×3 k-mesh) and 33 s (80 k-points) on 16 vCPUs (Intel Xeon).", "r²SCAN single point with band energies, 3 runs (62 atoms, 3×3×3 k-mesh): from 8 s (bands at 15 k-points) to 58 s (bands at 108 k-points) on 16 vCPUs, summing to 1.9 min.", "r²SCAN+SOC single point with band energies (62 atoms, 3×3×3 k-mesh, with a search for the band edges over many further k-points): 31 s on 16 vCPUs (Intel Xeon).", "Together these used 50 vCPU-minutes."]}}